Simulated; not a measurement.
{"formula": "Hf2Zn3Al", "space_group": "P6_3/mmc", "property": "orbital make-up of the electronic states", "method": {"name": "r²SCAN, with Löwdin's projections of the states", "program": "our DFT code", "known_error": "In our tests on 61 crystals, our DFT code and VASP agreed within 0.05 eV on a centre and 1 point on a share nine times in ten, but another choice of orbitals often changes a share by 10 to 60% of itself, and typically moves a centre by 0.1 eV, or by 0.3 for an early metal's d and 0.7 for a metal's p."}, "notes": ["Our DFT code projects the states on free atoms' orbitals, made orthogonal by Löwdin's method, and our own script averages over energy, so counts and shares are approximate.", "A shell's centre is the mean energy of the middle 80% of its filled states, over all its element's atoms, and its marks are the means around their 10% and 90% points. Its count includes its share of the bonds, so a formally empty shell has one too.", "In our tests against measurement (in arXiv:1505.05245 and arXiv:2007.11150), r²SCAN put the d states of Zn and Cd 1.6 to 3.2 eV too high.", "Energies are from the Fermi level, and states are counted down to −17 eV. A shell may have gaps between its marks, so its centre is a mean and needn't be a level. Weight in a distant band can pull a mark far out, and the centre too.", "Densities of states are of both spins, and are converged to about 5%, except beside narrow peaks and in dips. Those at the Fermi level are averaged over about 0.1 eV, so beside a steep edge they take in its tail.", "The rest of the states lies in shells that aren't named, such as most elements' outer s, or in no orbital, as between the atoms. Most metals' empty p shells aren't projected on, so their neighbours' counts and shares take in part of that weight.", "These states are calculated without spin–orbit coupling, which would split Hf 5d.", "The remaining notes are on the crystal's structure and ground state.", "r²SCAN can give a metal moments that are too large, or that the real one lacks, and can choose the wrong order."], "caution": "The crystal's structure or ground state is in some doubt; see the notes after the results.", "structure": {"cell": {"a": 5.202, "c": 8.351}, "sites": [["Hf", "4f", "1/3", "2/3", 0.0654], ["Zn", "6h", 0.8267, 0.6534, 0.25], ["Al", "2a", 0, 0, 0]], "relaxed_in": "r²SCAN", "starting_structure": "a calculated one from the Open Quantum Materials Database"}, "values": {"filled_shells": {"Hf 5d": {"electrons_per_atom": 3.5, "centre_eV": -1.83, "lower_mark_eV": -5.8, "upper_mark_eV": -0.3}, "Zn 3d": {"electrons_per_atom": 9.9, "centre_eV": -7.55, "lower_mark_eV": -8.1, "upper_mark_eV": -7.1}, "Al 3p": {"electrons_per_atom": 3.1, "centre_eV": -3.4, "lower_mark_eV": -7.6, "upper_mark_eV": -1.0}}, "states_at_the_fermi_level_per_eV_per_atom": 0.5, "mean_states_per_eV_per_atom_in_ranges_from_the_fermi_level": {"−1.5 to 0 eV": 0.61, "−0.3 to 0 eV": 0.47, "0 to 0.3 eV": 0.51, "0 to 1.5 eV": 0.38}, "shares_at_the_fermi_level_percent": {"Hf 5d": 69, "Al 3p": 9, "Zn 3d": 2, "the rest": 20}, "states_at_the_fermi_level_per_eV_per_atom_of_its_element": {"Hf 5d": 1.03, "Zn 3d": 0.019, "Al 3p": 0.26}}, "ground_state": {"method": "r²SCAN", "program": "our DFT code", "energy_above_hull_meV_per_atom": 1, "magnetic_order": "ferromagnetic", "kind_of_order_is_decided_in_this_method": false}, "notes_on_the_results": {"notes": ["Within 1.5 eV of the Fermi level the density of states, per eV and atom and averaged over about 0.1 eV, is highest (0.76) at −0.55 eV. It stays above half of that from −2.53 to +0.72 eV, which reaches beyond those 1.5 eV. Within 1.5 eV of the Fermi level it is lowest (0.22) at the upper end of that range.", "The remaining notes are on the crystal's structure and ground state.", "The magnetic order is undecided, since the lowest states are too close to rank with confidence."]}, "run_times": {"this_property": ["Our DFT code, r²SCAN single point with density of states (12 atoms, 320 k-points, 1,800-point k-mesh for the density of states, spin-polarised): 60 s on 16 vCPUs (Intel Xeon)."]}}